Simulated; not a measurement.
{"step": "Co(CH2CHCH2)(CO)3* → Co(CO)3* + CH2CHCH2*", "covered_by": "Si*, 24 in the cell, or 16.1 a nm²", "face": "CoSi₂(111)", "about": "Part of a network of reactions for the thermal atomic layer deposition of CoSi2 on itself. The slab was cut from the crystal at rev-vdW-DF2's lattice (a = 5.349 Å), and is 10.7 Å thick, with its lowest 50% of atoms held and Si outermost. In rev-vdW-DF2 it had the lowest surface energy of 18 endings of 9 low-index faces that aren't polar, each in its smallest cell, at chemical potentials midway between those of the film's equilibria with its two neighbouring solids. In rev-vdW-DF2's tests of this slab with Cl, CO and an adatom, a finer k-mesh than the energies' moved an energy of adsorption by up to 0.02 eV (1.6%), a wider cell (where the site was the same) by 0.01 eV (1.2%), and more held layers by 0.09 eV (7.5%), where the percentages are of those energies' mean size.", "method": "Plane-wave PAW DFT in our DFT code. rev-vdW-DF2 made the structures and vibrations, from starts that learned potentials proposed, and r²SCAN+rVV10, optB88-vdW and RPBE are single points on those structures. optB88-vdW is close kin to rev-vdW-DF2, so their agreement shows little. RPBE has no dispersion, so it binds large fragments too weakly, to the slab and to each other. A star marks what is adsorbed. Energies are electronic, with no zero-point energy unless they say so. PET-MAD ran with D3 dispersion. The slab is Co48Si96, with its lowest 72 atoms held, in a cell of 1.49 nm² by 32.5 Å, with a dipole correction. Its k-mesh is 2×2 shifted for structures and 3×3 shifted for energies, which are extrapolated from a Gaussian smearing of 0.2 eV. Each energy had a search for lower electronic states. rev-vdW-DF2's also tested for a magnet, and the other methods have spin only where it found one. In a bond or a structure the slab's atoms are marked (s) and the layer's (l), and z is from the slab's highest atom under the layer alone. Atoms count as bonded within 1.22 times the sum of their covalent radii plus 0.1 Å, and hollows of different stacking aren't told apart. Wavenumbers are with the slab held still, so by the reduced mass the stretch of a bond to one of its atoms is too low, by up to about half where that atom is much the lighter. The layer is held still too, so the stretch of a heavy atom's bond to one of its light atoms can be several times too low. The layer serves as the surface. Its atoms stay near their places in the lowest arrangement found in which all touch the slab, and none of the slab's moves by over about 1.8 Å. Each energy is taken against that layer alone. Whatever the equation names is added to the whole layer. Whether such a layer would form, or last at a process's temperature, isn't tested here. Each reactant and product is at its lowest found, in a cell of its own with the whole layer. But Co(CH2CHCH2)(CO)3* was sought by landing the free molecule, so a lower form may lie behind a barrier. A path may pass through such a form, and the values still count from the given one.", "the_layer_alone_in_rev-vdW-DF2": {"copies_by_their_bonds": {"Si to 1 Si": 12, "Si to 1 Co and 3 Si": 12}, "contacts_of_bonding_length_between_copies": {"Si–Si": 36}}, "search": "The learned potential PET-MAD began 32 scans, and refined the lowest. DFT tried 2 of its lowest paths, and a lower one may exist. Moves between sites are taken to be faster than the step.", "known_errors": ["Against 15 barriers of small molecules on Ru, Rh, Ir and NiAl, derived from measurements (three are those of functionals that match molecular beams, one of them RPBE), the mean absolute error was 0.41 eV (46% of the mean size) in rev-vdW-DF2, 0.50 (55%) in r²SCAN+rVV10, 0.35 (39%) in optB88-vdW and 0.16 (18%) in RPBE. On average rev-vdW-DF2 put the 7 from the gas 0.56 eV (77%) too low, the 5 splittings on the surface 0.29 eV (31%) too low and the 3 recombinations 0.28 eV (22%) too high. In rev-vdW-DF2, 29 differences between them of over 0.2 eV (0.87 on average) were 58% off, and 86% had the right sign. So rev-vdW-DF2 missed our pass mark (0.2 eV and 25%, with differences under 50% off and 85% right in sign). RPBE met it. Trends between faces are barely tested. No measured case had a halogen, a precursor or a large ligand, or was on Mo or a silicide.", "In all 26 whole reactions that were checked against tabulated enthalpies (of metal halides, carbonyls and RuO₄), all four methods put the way from the gaseous precursor to the film too far uphill, by a mean 1.6 to 1.9 eV a molecule (47% to 57% of the mean size). Their spread doesn't show this error, and how it's shared among the steps is unknown.", "That check is of clean faces. Among spectators only two values were checked, water's binding among O on Ru and CO's barrier to burning among O on Rh (with 0.44 of a layer, against the measured 0.5), and the mean absolute error was 0.18 eV (20% of the mean size) in rev-vdW-DF2, 0.33 (37%) in r²SCAN+rVV10, 0.18 (21%) in optB88-vdW and 0.27 (30%) in RPBE. These are too few for a pass.", "A lower arrangement may exist. A fragment that is no step's reactant has seldom had such a start.", "Of 161 random states and tops on covered faces, a search twice as long from another seed found one lower by over 0.1 eV for 29 (18%), by 1.12 eV at most, and only a higher one for 25. It found one for 1 of the 2 that had none.", "In 14 random cases with no spin in the narrower cells, VASP's r²SCAN+rVV10 gave the saddles' heights over their two ends within 0.008 eV of this program's on average (1.0% of their mean size), and 0.04 eV at worst."], "outcome": "The top is a saddle that was converged on DFT's forces, with a negative curvature along its mode. DFT relaxations from its two sides gave the structures before and after it. Those could stop at 0.05 eV/Å, so either may be a shelf and no true minimum.", "top_above_the_reactants_eV": {"covered": {"rev-vdW-DF2": 1.21, "r²SCAN+rVV10": 1.36, "optB88-vdW": 1.17, "RPBE": 1.44, "range": "0.27 eV, 21% of their mean size (0.19 eV without RPBE)"}, "clean": {"rev-vdW-DF2": 0.87, "r²SCAN+rVV10": 0.89, "optB88-vdW": 0.86, "RPBE": 1.08}}, "top_above_the_free_molecule_eV": {"covered": {"rev-vdW-DF2": 0.25, "r²SCAN+rVV10": 0.14, "optB88-vdW": 0.12, "RPBE": 1.39, "range": "1.27 eV, 267% of their mean size (0.13 eV without RPBE)", "signs": "agree"}, "clean": {"rev-vdW-DF2": 0.31, "r²SCAN+rVV10": 0.27, "optB88-vdW": 0.17, "RPBE": 1.37}}, "rise_of_the_top_from_the_clean_face_eV": {"rev-vdW-DF2": -0.07, "r²SCAN+rVV10": -0.13, "optB88-vdW": -0.06, "RPBE": 0.02, "range": "0.15 eV, of values near zero (0.07 eV without RPBE)", "signs": "too near zero to tell"}, "rates": {"about": "By transition-state theory, at kT/h over the highest in free energy of the top and the two sides, with no tunnelling, diffusion or count of equivalent paths. Where two fragments meet, a constant is per site, and is to be multiplied by both coverages. The adsorbate's atoms vibrate harmonically on a rigid slab, with imaginary modes and those under 50 cm⁻¹ raised to that, which understates the entropy of what is loosely bound. They leave out the layer's own vibrations and the entropy of its arrangements. The products apart have no energy here, so no rise to them is counted.", "°C": [200, 300, 400], "forward": {"rev-vdW-DF2_zero_point_change_to_the_top_eV": -0.08, "rev-vdW-DF2_prefactor_over_the_top_at_300_°C_per_s": "1.4e+13", "log10_rate_constant_per_s": {"rev-vdW-DF2": [1.0, 3.2, 4.7], "r²SCAN+rVV10": [-0.6, 1.9, 3.6], "optB88-vdW": [1.5, 3.6, 5.1], "RPBE": [-1.4, 1.2, 3.1], "range": [2.9, 2.4, 2.0], "range_without_RPBE": [2.1, 1.7, 1.5]}}, "from_the_gas": {"about": "Of an ideal gas that is trapped at every collision, and then either leaves or takes this step, on 15 sites a nm².", "collisions_per_site_and_s_at_10_Pa": [6000.0, 5400.0, 5000.0], "log10_chance_per_collision": {"rev-vdW-DF2": [-7.5, -7.0, -6.7], "r²SCAN+rVV10": [-6.4, -6.1, -5.9], "optB88-vdW": [-6.1, -5.9, -5.7], "RPBE": [-19.7, -17.1, -15.2], "range": [13.6, 11.2, 9.5], "range_without_RPBE": [1.4, 1.1, 1.0]}}}, "in_rev-vdW-DF2": {"apart": {"Co(CH2CHCH2)(CO)3*": "C to 1 Si (×2)"}, "along_the_path": {"before": {"eV_against_the_top_on_the_structures_mesh": -1.16, "parting_Co1–C2_Å": 2.21, "bonded": "C to 1 Si (×2)"}, "top": {"eV_against_the_top_on_the_structures_mesh": 0.0, "parting_Co1–C2_Å": 2.58, "bonded": "C to 1 Si (×2)"}, "after": {"eV_against_the_top_on_the_structures_mesh": -1.72, "parting_Co1–C2_Å": 4.03, "bonded": "Co to 2 Si; C to 1 Si (×2)"}}, "at_the_top": {"bonds_to_the_slab_Å": {"C2–Si(l)": [1.96], "C7–Si(l)": [2.05]}, "own_bonds_Å": {"Co1–H4": 1.81, "C2–H4": 1.15, "C2–C5": 1.45, "C5–C7": 1.45, "Co1–C10": 1.77, "C10–O11": 1.15, "Co1–C12": 1.76, "C12–O13": 1.16, "Co1–C14": 1.78, "C14–O15": 1.16}, "bader_charge_e": -1.06, "bader_charges_e": {"Co1": 0.57, "C2": -0.57, "C5": -0.06, "C7": -0.47, "C10": 0.91, "O11": -1.11, "C12": 0.86, "O13": -1.12, "C14": 0.84, "O15": -1.13}, "work_function_eV": {"the_layer_alone": 5.13, "with_it": 5.15}, "wavenumbers_cm-1": "102i 25 32 51 61 62 74 85 101 124 154 195 304 327 333 354 384 422 435 465 483 495 509 522 528 665 733 781 945 955 1009 1045 1182 1201 1362 1415 1427 1934 1954 2005 2401 2958 2961 3018 3037", "structure_Å": "Co1 0.00 0.00 5.52; C2 0.32 -2.27 4.34; H3 0.82 -3.17 4.75; H4 0.89 -1.36 4.72; C5 -1.12 -2.29 4.48; H6 -1.66 -1.37 4.27; C7 -1.93 -3.49 4.55; H8 -1.43 -4.39 4.94; H9 -2.91 -3.34 5.02; C10 -0.10 -0.70 7.15; O11 -0.17 -1.03 8.25; C12 1.49 0.93 5.64; O13 2.42 1.58 5.88; C14 -1.41 1.09 5.40; O15 -2.20 1.91 5.59; Si(l) 0.74 -2.14 2.43; Si(l) -2.43 -3.92 2.60"}}, "notes": ["Co(CH2CHCH2)(CO)3* is bound differently on the clean face (no bond to the slab), so the two faces' values are of unlike states.", "Co(CH2CHCH2)(CO)3* is taken as it lands from the gas, with no full bond from its Co to the slab. A form with one may be much lower, and may be the one in which it lands on another face.", "On the clean face, the reactants are still whole on both sides of the saddle, so it only changes how they're bound.", "The two faces' tops are bound in unlike ways, so their difference includes a change of path."], "run_times": ["a search for a fragment's layers with the learned potential PET-MAD (179 atoms): 16,302 s on 16 vCPUs (Intel Xeon).", "anneals by molecular dynamics, and relaxations with a learned potential, and not DFT (168 atoms): 153 s on one shared H100.", "relaxations with a learned potential, and not DFT (168 atoms): 1 s on one shared H100.", "rev-vdW-DF2 relaxation of a slab in our DFT code, 2 runs (168 atoms): 102 to 139 s each on 16 vCPUs (AMD EPYC).", "rev-vdW-DF2 single point on a slab in our DFT code, with a search for lower electronic states, 3 runs (168 atoms): 45 to 819 s each on 16 vCPUs (AMD EPYC, Intel Xeon).", "a search for a fragment's poses with the learned potential PET-MAD (183 atoms): 2,106 s on 16 vCPUs (Intel Xeon).", "a search for a step's saddles with the learned potential PET-MAD (183 atoms): 6,661 s on 16 vCPUs (AMD EPYC).", "rev-vdW-DF2 search for a saddle and its ends in our DFT code, with the learned potential PET-MAD choosing the steps (183 atoms): 2,050 s on 16 vCPUs (AMD EPYC).", "r²SCAN+rVV10 single point on a slab in our DFT code, with a search for lower electronic states, 2 runs (168 to 183 atoms): 551 to 731 s each on 16 vCPUs (AMD EPYC, Intel Xeon).", "optB88-vdW single point on a slab in our DFT code, with a search for lower electronic states, 2 runs (168 to 183 atoms): 122 to 285 s each on 16 vCPUs (AMD EPYC, Intel Xeon).", "RPBE single point on a slab in our DFT code, with a search for lower electronic states, 2 runs (168 to 183 atoms): 104 to 120 s each on 16 vCPUs (AMD EPYC).", "a run of our DFT code that needed more memory (183 atoms): 402 s on 16 vCPUs (AMD EPYC).", "rev-vdW-DF2 single point on a slab in our DFT code, with a search for lower electronic states (183 atoms): 970 s on 32 vCPUs (Intel Xeon).", "rev-vdW-DF2 force constants of an adsorbate by finite differences in our DFT code, 3 runs (183 atoms): 1,871 to 4,132 s each on 16 vCPUs (Intel Xeon)."]}